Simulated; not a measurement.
{"series": "Capture at the levels of v_Zr in monoclinic ZrO₂", "what_changes": "the charge", "about": "These values are gathered from the members' own records, and the series may have further members that aren't given here. A pair of members is compared in the methods that have both. The methods disagree on it if two put it in opposite orders, each by more than any stated margin, and it's otherwise too close to tell if one is within that margin. Signs are counted likewise. A percentage is null where the mean size is within the margin. Agreement between methods doesn't show that they're right.", "quantities": [{"quantity": "the level above the valence band, in eV", "methods_and_checks": ["DFT, in supercells of 120 to 224 sites, with the screened hybrid HSE06, r²SCAN with 1/ε∞ of exact exchange (DD-r²SCAN), the middle-range hybrid HISS and plain r²SCAN. Each has its own band edges and its own curves, along the line between the two charges' minima. A small v is a vacancy. HSE06's levels passed their lab check, missing 55 measured ones, mostly in Si, Ge and GaN, by 0.13 eV on average (10% of the gap), while HISS's and r²SCAN's failed it. HSE06's differences within a host missed by 0.14 eV, nearly their own mean size, its only three in oxides were about 0.4 eV too shallow, and no gate oxide or silicon nitride was checked."], "members": [{"member": "(0/-1)", "note": "Its own record has further notes.", "HSE06": 1.99, "DD-r²SCAN": 2.19, "HISS": 2.5, "r²SCAN": 1.12}, {"member": "(-1/-2)", "note": "-2 is never the stable charge. Its own record has further notes.", "HSE06": 2.07, "DD-r²SCAN": 2.39, "HISS": 2.59, "r²SCAN": 1.25}, {"member": "(-3/-4)", "note": "-3 is never the stable charge. Its own record has further notes.", "HSE06": 1.76, "DD-r²SCAN": 2.21, "HISS": 2.37, "r²SCAN": 1.06}], "agreement": {"margin": 0.03, "all methods": {"on_each_member's_sign": {"agree": 3, "disagree": 0}, "on_each_pair's_order": {"agree": 2, "disagree": 0}}, "DD-r²SCAN against HSE06": {"on_each_member's_sign": {"agree": 3, "disagree": 0}, "on_each_pair's_order": {"agree": 2, "disagree": 0}, "mean_difference": 0.323, "mean_absolute_difference_as_percent_of_the_mean_size": 16.7, "mean_absolute_difference_in_changes_between_members_as_percent_of_their_mean_size": 80.6}, "HISS against HSE06": {"on_each_member's_sign": {"agree": 3, "disagree": 0}, "on_each_pair's_order": {"agree": 3, "disagree": 0}, "mean_difference": 0.547, "mean_absolute_difference_as_percent_of_the_mean_size": 28.2, "mean_absolute_difference_in_changes_between_members_as_percent_of_their_mean_size": 32.3}, "r²SCAN against HSE06": {"on_each_member's_sign": {"agree": 3, "disagree": 0}, "on_each_pair's_order": {"agree": 3, "disagree": 0}, "mean_difference": -0.797, "mean_absolute_difference_as_percent_of_the_mean_size": 41.1, "mean_absolute_difference_in_changes_between_members_as_percent_of_their_mean_size": 54.8}}}, {"quantity": "the mean of the two charges' relaxation energies, in eV", "methods_and_checks": ["DFT, in supercells of 120 to 224 sites, with the screened hybrid HSE06, r²SCAN with 1/ε∞ of exact exchange (DD-r²SCAN), the middle-range hybrid HISS and plain r²SCAN. Each has its own band edges and its own curves, along the line between the two charges' minima. A small v is a vacancy. These missed their lab check: 20 in HSE06, mostly in GaN, were too large by 0.17 eV on average (53% of their mean), as an offset and not a factor, though changes within a host were good to 28%."], "members": [{"member": "(0/-1)", "note": "Its own record has further notes. HSE06's, DD-r²SCAN's, HISS's and r²SCAN's rest on an extended curve.", "HSE06": 3.27, "DD-r²SCAN": 3.42, "HISS": 3.85, "r²SCAN": 2.6}, {"member": "(-1/-2)", "note": "-2 is never the stable charge. Its own record has further notes. r²SCAN's rests on an extended curve.", "HSE06": 1.57, "DD-r²SCAN": 1.61, "HISS": 1.72, "r²SCAN": 1.31}, {"member": "(-3/-4)", "note": "-3 is never the stable charge. Its own record has further notes. r²SCAN's rests on an extended curve.", "HSE06": 1.49, "DD-r²SCAN": 1.57, "HISS": 1.71, "r²SCAN": 1.32}], "agreement": {"margin": 0.03, "all methods": {"on_each_member's_sign": {"agree": 3, "disagree": 0}, "on_each_pair's_order": {"agree": 2, "disagree": 0}}, "DD-r²SCAN against HSE06": {"on_each_member's_sign": {"agree": 3, "disagree": 0}, "on_each_pair's_order": {"agree": 3, "disagree": 0}, "mean_difference": 0.09, "mean_absolute_difference_as_percent_of_the_mean_size": 4.3, "mean_absolute_difference_in_changes_between_members_as_percent_of_their_mean_size": 6.2}, "HISS against HSE06": {"on_each_member's_sign": {"agree": 3, "disagree": 0}, "on_each_pair's_order": {"agree": 2, "disagree": 0}, "mean_difference": 0.317, "mean_absolute_difference_as_percent_of_the_mean_size": 15.0, "mean_absolute_difference_in_changes_between_members_as_percent_of_their_mean_size": 24.2}, "r²SCAN against HSE06": {"on_each_member's_sign": {"agree": 3, "disagree": 0}, "on_each_pair's_order": {"agree": 2, "disagree": 0}, "mean_difference": -0.367, "mean_absolute_difference_as_percent_of_the_mean_size": 17.4, "mean_absolute_difference_in_changes_between_members_as_percent_of_their_mean_size": 28.1}}}, {"quantity": "the classical barrier to capturing an electron, in eV, where the level is in the gap and the curves give one under 2.5", "methods_and_checks": ["DFT, in supercells of 120 to 224 sites, with the screened hybrid HSE06, r²SCAN with 1/ε∞ of exact exchange (DD-r²SCAN), the middle-range hybrid HISS and plain r²SCAN. Each has its own band edges and its own curves, along the line between the two charges' minima. A small v is a vacancy. These missed their lab check: half of 16 in HSE06 were 0.12 to 2.3 eV where the measured activation energy is under 0.09, so a high one doesn't show that the real capture is slow."], "members": [{"member": "(0/-1)", "note": "Its own record has further notes. HSE06's, DD-r²SCAN's, HISS's and r²SCAN's rest on an extended curve.", "HSE06": 0.08, "DD-r²SCAN": 0.03, "r²SCAN": 0.04}, {"member": "(-1/-2)", "note": "-2 is never the stable charge. Its own record has further notes.", "HSE06": 0.74, "DD-r²SCAN": 1.07, "HISS": 0.86, "r²SCAN": 0.62}, {"member": "(-3/-4)", "note": "-3 is never the stable charge. Its own record has further notes.", "HSE06": 0.51, "DD-r²SCAN": 0.69, "HISS": 0.6, "r²SCAN": 0.41}]}, {"quantity": "the classical barrier to capturing a hole, in eV, where the level is in the gap and the curves give one under 2.5", "methods_and_checks": ["DFT, in supercells of 120 to 224 sites, with the screened hybrid HSE06, r²SCAN with 1/ε∞ of exact exchange (DD-r²SCAN), the middle-range hybrid HISS and plain r²SCAN. Each has its own band edges and its own curves, along the line between the two charges' minima. A small v is a vacancy. These missed their lab check: half of 16 in HSE06 were 0.12 to 2.3 eV where the measured activation energy is under 0.09, so a high one doesn't show that the real capture is slow."], "members": [{"member": "(0/-1)", "note": "Its own record has further notes.", "HSE06": 0.06, "DD-r²SCAN": 0.03, "HISS": 0.05, "r²SCAN": 0.11}, {"member": "(-1/-2)", "note": "-2 is never the stable charge. Its own record has further notes. HSE06's, DD-r²SCAN's, HISS's and r²SCAN's rest on an extended curve.", "HSE06": 0.07, "DD-r²SCAN": 0.15, "r²SCAN": 0.0}, {"member": "(-3/-4)", "note": "-3 is never the stable charge. Its own record has further notes. HSE06's, DD-r²SCAN's, HISS's and r²SCAN's rest on an extended curve.", "HSE06": 0.02, "DD-r²SCAN": 0.09, "HISS": 0.11, "r²SCAN": 0.0}]}]}